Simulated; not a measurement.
{"formula": "CaLa2Cr2Ti2O12", "space_group": "C2", "property": "electric field gradients and quadrupole couplings", "method": {"name": "r²SCAN+U (U = 1 eV on Cr and 1.4 eV on Ti)", "program": "dft", "known_error": "In our tests on 74 crystals, none a known magnet or with a U, 83 quadrupole couplings lay typically 10% from the measured ones, but small ones can be far off, and in four salts with nearly degenerate d orbitals Fe's Mössbauer splittings were mostly 1.6 to 3 times too large."}, "notes": ["The gradients are for atoms at rest. Vzz is the tensor's principal value of largest size. A coupling is the size of eQVzz/h, for the isotope's tabulated quadrupole moment Q (Stone, IAEA, INDC(NDS)-0833, 2021). A site's number counts its element's sites in the structure's order.", "The gradients are those of the magnetic state, whose order, uneven filling of the orbitals or slight distortion can give a site a gradient or an asymmetry that the structure's symmetry forbids. Where it makes a site's atoms differ, the largest is given. An NQR line leaves out the hyperfine field of that order, which would split it.", "The remaining notes are on the crystal's structure and ground state.", "r²SCAN+U can choose the wrong magnetic order, or give one to a crystal that really has none."], "caution": "Some of these results are doubtful; see the notes after them.", "values": {"sites": {"Ca": {"Vzz_1e21_V_per_m2": 1.01, "asymmetry": 0.61, "isotope": "43Ca", "quadrupole_coupling_size_MHz": 1.0, "highest_NQR_line_MHz": 0.206}, "La1": {"Vzz_1e21_V_per_m2": -13.1, "asymmetry": 0.26, "Vzz_axis": "along b", "isotope": "139La", "quadrupole_coupling_size_MHz": 65.1, "highest_NQR_line_MHz": 13.9}, "La2": {"Vzz_1e21_V_per_m2": -2.58, "asymmetry": 0.17, "Vzz_axis": "at 85° to its shortest bond (to O)", "isotope": "139La", "quadrupole_coupling_size_MHz": 12.8, "highest_NQR_line_MHz": 2.74}, "Cr": {"Vzz_1e21_V_per_m2": -7.31, "asymmetry": 0.14, "isotope": "53Cr", "quadrupole_coupling_size_MHz": 26.5, "highest_NQR_line_MHz": 13.3}, "Ti": {"Vzz_1e21_V_per_m2": -0.74, "asymmetry": 0.65, "isotope": "49Ti", "quadrupole_coupling_size_MHz": 4.41, "highest_NQR_line_MHz": 0.902}, "O1": {"Vzz_1e21_V_per_m2": -4.52, "asymmetry": 0.76, "isotope": "17O", "quadrupole_coupling_size_MHz": 2.8, "highest_NQR_line_MHz": 0.77}, "O2": {"Vzz_1e21_V_per_m2": 4.25, "asymmetry": 0.95, "isotope": "17O", "quadrupole_coupling_size_MHz": 2.63, "highest_NQR_line_MHz": 0.702}, "O3": {"Vzz_1e21_V_per_m2": 4.46, "asymmetry": 0.93, "isotope": "17O", "quadrupole_coupling_size_MHz": 2.76, "highest_NQR_line_MHz": 0.739}, "O4": {"Vzz_1e21_V_per_m2": -3.66, "asymmetry": 0.89, "isotope": "17O", "quadrupole_coupling_size_MHz": 2.26, "highest_NQR_line_MHz": 0.609}, "O5": {"Vzz_1e21_V_per_m2": 4.82, "asymmetry": 0.88, "isotope": "17O", "quadrupole_coupling_size_MHz": 2.98, "highest_NQR_line_MHz": 0.804}, "O6": {"Vzz_1e21_V_per_m2": 4.88, "asymmetry": 0.85, "isotope": "17O", "quadrupole_coupling_size_MHz": 3.02, "highest_NQR_line_MHz": 0.819}}}, "structure": {"cell": {"a": 7.53, "b": 7.794, "c": 7.57, "beta": 90.04}, "sites": [["Ca", "2a", 0, 0, 0], ["La", "2a", 0, 0.5025, 0], ["La", "2b", 0, 0.9914, 0.5], ["Cr", "4c", 0.2481, 0.7469, 0.7468], ["Ti", "4c", 0.2479, 0.2474, 0.7432], ["O", "4c", 0.0036, 0.7347, 0.7155], ["O", "4c", 0.0049, 0.2585, 0.2032], ["O", "4c", 0.2079, 0.7483, 0.9959], ["O", "4c", 0.2117, 0.2474, 0.4945], ["O", "4c", 0.2236, 0.9987, 0.7602], ["O", "4c", 0.2262, 0.9969, 0.2389]], "relaxed_in": "r²SCAN+U (U = 1 eV on Cr and 1.4 eV on Ti)", "starting_structure": "a calculated one from the Alexandria database"}, "ground_state": {"method": "r²SCAN+U", "program": "dft", "energy_above_hull_meV_per_atom": 97, "magnetic_order": "antiferromagnetic"}, "notes_on_the_results": {"notes": ["Where the asymmetry is near 1, Vzz's sign and axis say little.", "The remaining notes are on the crystal's structure and ground state.", "The crystal's relaxation began in space group P1 with 19 atoms in the primitive cell, and ended within 0.03 Å of the higher symmetry of space group C2.", "The electrons with a U may settle in several states, and this is the lowest that a search found in this cell.", "In our tests on oxides of tetravalent or pentavalent Cr, so narrow a gap in r²SCAN with a U was typically a quarter of HSE06's. So it may be several times too narrow, though the only one that we could set against measurement was too wide."]}, "run_times": {"this_property": ["r²SCAN+U single point with electric field gradients (38 atoms, 96 k-points, spin-polarised): 4.0 min on 16 vCPUs (AMD EPYC)."]}}